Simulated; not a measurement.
{"formula": "Ti6NS2", "space_group": "C2/m", "property": "optical response and colour of a metal", "method": {"name": "r²SCAN", "program": "dft", "known_error": "In our tests on 21 metals, its reflectance near 633 nm missed the measured one by 4 percentage points in the median, but by 19 to 28 in copper, TiN and AuAl₂, and in an earlier test by 38 in VN."}, "notes": ["The spectrum is that of independent particles, without local fields or spin–orbit coupling. The free electrons' damping isn't calculated, but taken as 0.1 eV. The transitions between bands are smeared by 0.1 eV, and their lifetimes, which would smooth peaks and dips, are left out.", "A reflectance is a flat surface's at normal incidence, and the colour is that of its mirror reflection in daylight. They and ε are means over polarisations. The film is free-standing and has that mean ε, and the sunlight is AM1.5G. The sphere is far smaller than the wavelength, and a value for a range is a mean over photon energy.", "The lowest plasmon is taken as the first energy at which ε₁ rises through zero with an ε₂ under 2, or under 5 if that zero is sharp. The strongest peak of energy loss can lie far higher. Over 8 eV ε₁ often grazes zero, so the plasmon can be many eV wide, and another zero could have counted. Its energy hasn't been tested against measurement."], "values": {"unscreened_plasma_energy_of_free_electrons_eV": 2.58, "least_unscreened_plasma_energy_over_polarisations_eV": 2.23, "polarisation_of_plasmon_and_onset": "in the direction in which the crystal conducts best", "lowest_plasmon_eV": 20.27, "interband_onset_eV": null, "reflectance_percent": {"450 nm": 54, "550 nm": 56, "633 nm": 56, "650 nm": 57}, "permittivity_at_633_nm": {"ε1": -0.96, "ε2": 23}, "interband_ε2": {"0.5 eV": 68, "0.75 eV": 57, "1 eV": 45, "1.25 eV": 35, "1.5 eV": 30, "2 eV": 22, "3 eV": 13, "5 eV": 8.7}, "plasmonic_quality_−ε1/ε2_at_633_nm": 0.04, "colour_CIELAB": {"L*": 79, "a*": 0, "b*": 2, "C*": 2}, "sunlight_absorbed_by_an_opaque_piece_percent": 41, "daylight_through_a_10_nm_film_percent": 21, "width_of_hyperbolic_range_eV": 0.0, "absorption_of_a_small_sphere_in_water_um2_per_um3": {"400 to 700 nm": 15, "700 to 1350 nm": 4.4}, "mean_interband_ε2_from_800_to_2500_nm": 46}, "structure": {"cell": {"a": 10.08, "b": 3.201, "c": 7.571, "beta": 91.4}, "sites": [["Ti", "4i", 0.0531, 0, 0.7379], ["Ti", "4i", 0.3553, 0, 0.5622], ["Ti", "4i", 0.366, 0, 0.9504], ["N", "2a", 0, 0, 0], ["S", "4i", 0.2577, 0, 0.248]], "relaxed_in": "r²SCAN", "starting_structure": "a calculated one from the Alexandria database"}, "ground_state": {"method": "r²SCAN", "program": "dft", "energy_above_hull_meV_per_atom": 37, "magnetic_order": "none"}, "notes_on_the_results": {"notes": ["The free electrons' plasma energy is 2.58 eV (2.8 at 22° from c, 2.7 along b and 2.2 at 20° from a). The plasmon is given for light polarised in the direction in which the crystal conducts best. That polarisation's ε₁ first rises through zero at 0.35 eV, but with an ε₂ of 99 that is too damped to count as a plasmon. The lowest zero that is sharp, or has little loss, is the plasmon at 20.27 eV.", "For light polarised in the direction in which the crystal conducts best, the ε₂ of the transitions between bands is already over 1 at 0.3 eV, the lowest energy that is looked at, so no onset is given. A clear window, in which it stays under 1 just above the plasmon, is looked for only where the plasmon lies under 5 eV.", "At 633 nm, by axis, ε is −2.1 + 23i along b, −1.8 + 25i nearly perpendicular to the bc plane and 1.1 + 20i at 6° from c. Depending on the polarisation, the reflectance runs from 53 to 59%, a contrast of 6 points.", "The absorption of a small sphere of it in water has no strong, clear peak between 0.5 and 5 eV, but rises to 54 μm² per μm³ by 5 eV. The sphere's plasmon needs ε₁ near −3.5 and a small ε₂.", "From 0.68 eV to 2.72 eV, ε₁ is negative for one polarisation and positive for another, and that is the widest of several such stretches. But to count as hyperbolic it has to be larger in size than ε₂ in both, and no such range is 0.05 eV wide. Within that stretch it comes nearest at 1.44 eV, where ε is −4.9 + 32i at 32° from c and 4.4 + 29i at 31° from a."]}, "run_times": {"this_property": ["r²SCAN single point with independent-particle optics (9 atoms, 588 k-points, 294-point k-mesh for the optics, 114 bands, k·p interpolation between the k-points): 36 s on 16 vCPUs (AMD EPYC)."]}}